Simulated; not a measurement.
{"formula": "Sr2SiS4", "space_group": "Pnma", "property": "Bader charges", "method": {"name": "r²SCAN, with Bader's analysis of the density", "program": "our DFT code", "known_error": "In our tests on over 100 crystals, our DFT code's and VASP's mean charges of an element differed by 0.01 e in the median, and by about 0.3 e at most, in perchlorates, where our DFT code's match a calculation with all the electrons."}, "notes": ["A Bader charge is not an oxidation state: in a salt it's usually smaller, and in an alloy it also counts how the atoms share the space.", "Our own script averages the atoms' charges, and gives any maximum of the density on a bond between two like atoms of a non-metal or metalloid to those atoms.", "The remaining notes are on the crystal's structure and ground state.", "The gap in r²SCAN is typically 20 to 30% too narrow, by our tests."], "caution": "The crystal's structure or ground state is in some doubt; see the notes after the results.", "values": {"mean_charges_e": {"Sr": 1.59, "Si": 2.74, "S": -1.48}, "mean_basin_volumes_Å3": {"Sr": 19.7, "Si": 5.3, "S": 31.6}}, "structure": {"cell": {"a": 8.485, "b": 6.669, "c": 12.085}, "sites": [["Sr", "4c", 0.0214, 0.25, 0.1713], ["Sr", "4c", 0.3764, 0.25, 0.9327], ["Si", "4c", 0.2765, 0.25, 0.5728], ["S", "4c", 0.0229, 0.25, 0.9139], ["S", "4c", 0.1933, 0.25, 0.4069], ["S", "8d", 0.1748, 0.506, 0.6456]], "relaxed_in": "r²SCAN", "starting_structure": "a calculated one from the Open Quantum Materials Database"}, "ground_state": {"method": "r²SCAN", "program": "our DFT code", "energy_above_hull_meV_per_atom": 46, "magnetic_order": "none"}, "notes_on_the_results": {"notes": ["The remaining notes are on the crystal's structure and ground state.", "The crystal lies 46 meV per atom above another structure of this formula, one from the Materials Project in space group P2_1/m."]}, "run_times": {"this_property": ["Our DFT code, r²SCAN single point with Bader charges (28 atoms, 72 k-points): 17 s on 16 vCPUs (AMD EPYC)."]}}